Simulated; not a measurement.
{"property": "XPS core-level shifts at a defect", "host": "silicon", "formula": "Si", "space_group": "Fd-3m", "defect": "C on a site of Si next to Pt on a site of Si", "symbol": "C_Si–Pt_Si(0)", "charge": 0, "series": ["Core-level shifts of C in silicon", "Core-level shifts of the host's atoms around a guest on a site of Si next to Pt on a site of Si in silicon"], "method": "Every value is calculated by DFT, and not measured, in the plane-wave PAW program VASP 6.6.1. The cell has 216 sites, on a lattice from r²SCAN in our DFT code, with one mean-value k-point, a cutoff of 410 eV and the PAW files C, Pt and Si_GW. The start is the lowest state of this charge in an earlier search of many sites, shapes and spins, in r²SCAN and HSE06. Its relaxation is in the meta-GGA r²SCAN, as a closed shell. That state's bonds, charges and core levels are used to choose at most three atoms, within 5.5 Å of the defect. On that structure, r²SCAN, the screened hybrid HSE06 and the GGA PBEsol give each one's binding energy as the difference of two total energies (ΔSCF), without and with a whole core hole. Its electron leaves the cell, the valence electrons relax, and the atoms and the other core electrons are held. The hole has no spin, and there is no spin–orbit coupling. Such an energy holds a constant of the PAW file, so only its shift is given, from a reference in the same supercell. Our own code aligns each cell with the perfect one by its far atoms' core levels, and takes out the potential of a charged defect's images, as Kumagai and Oba's point charges (Phys. Rev. B 89, 195205) in the crystal's calculated static permittivity. The warm-ups start from neutral atoms' density, which in a charged cell draws a harmless warning from VASP's mixer (BRMIX).", "definitions": "A positive shift is to a higher binding energy. It's that between two peaks of one sample, with one Fermi level, in the limit of few defects. A defect that moves the Fermi level also moves all the peaks together, which isn't counted. A charged defect's own potential is counted, with no screening by free carriers or by a nearby defect of the other sign. The initial-state part is from the Kohn–Sham core level in the ground state, and the screening part is the rest, which is negative where the electrons screen the hole better than at the reference. The final state is the one that an SCF with a closed shell reached, and there are no satellites, widths or intensities. Few atoms lie beside a dilute defect, so a shift doesn't show that its peak could be seen. A small v is a vacancy.", "lab_check": "This method missed its lab check, whose mark was a mean miss of 25%. On 36 shifts of a host's atom with one or two known bonds changed, r²SCAN's mean miss was 0.63 eV, or 56% of the measured shifts' mean size (59% in HSE06 and 52% in PBEsol). Of the 34 that were measured at 0.3 eV or more, it gave 33 the right sign and 1 almost no shift, but it gave the smaller shift of Si–H in silicon the wrong sign. All are lines of O, C, Si, Ge or As, so no metal's line was checked, and none was measured at a lone defect in a bulk crystal. They are of the same bond at a surface, at an interface or in a film, where its strain, screening and charge differ. Our shift was too large in 13 of the 14 where our defect was charged (mostly O–H), and too small in 15 of the 22 where it was neutral. On 6 shifts between two forms of a guest, mostly in heavily doped or implanted samples, r²SCAN's mean miss was 2.55 eV (89%), with every sign right. Most of that miss is from two shifts in SiO₂ between forms of opposite charge, which it made about 2.5 times too large.", "known_error": "In our tests in r²SCAN, a cell about twice as large moved 35 shifts at 16 charged defects by a mean 0.02 eV (1.5% of their mean size) and at most 0.08, and 12 shifts at 6 neutral ones by a mean 0.04 eV (6%) and at most 0.15, at a deep defect in silicon. A cutoff of 600 eV with harder PAW files for the light elements moved 20 shifts by a mean 0.01 eV (0.7%). Like atoms' core levels in the perfect cells differ by up to 0.04 eV, and mostly by under 0.01, so a shift of under 0.1 eV means little. Searching 61 defects again, with three times the random moves, found a lower state at 7 of their 183 stable charges (4%).", "notes": ["Of the reference Pt_Si(0): In the search for starts, another spin was too close to this closed shell to tell which is lower.", "With one k-point, atoms that should be alike beside a deep defect in silicon can differ in their places and shifts, and the most shifted of them is the one given. ", "In our tests on a few gas molecules, the frozen core of this PAW file for Si made Si 2p shifts about 10% larger than all-electron ΔSCF's in PySCF with bonds to F or Cl, and about 20% with bonds to O."], "lines": [{"line": "C 1s", "atom": "C1", "which": "the defect's own C", "neighbours_in_r²SCAN": "3 Si at 1.94 to 1.96 Å and 1 Pt at 2.17 Å", "against": "the line of C_Si(0) in the same crystal", "shift_eV": {"r²SCAN": -0.66, "HSE06": -0.68, "PBEsol": -0.57}, "agreement_between_methods": "The three methods agree on the sign. They span 0.11 eV, or 17% of their mean size.", "parts_in_r²SCAN_eV": {"initial_state": -0.65, "screening": -0.01}, "alignment_and_images_included_in_r²SCAN_eV": 0.0, "reference_sites_in_r²SCAN": [{"neighbours": "4 Si at 2.01 to 2.02 Å"}]}, {"line": "Pt 4f", "atom": "Pt2", "which": "the defect's own Pt", "neighbours_in_r²SCAN": "1 C at 2.17 Å and 3 Si at 2.37 to 2.38 Å", "against": "the line of Pt_Si(0) in the same crystal", "no_value": {"r²SCAN": "Its reference gave no value. With the core hole, the far atoms feel about half of the usual charge or less, by a rough test of ours. So unless a filled defect level is only polarised, the valence band may have given the defect much of an electron, leaving a hole spread over the cell, whose energy this cell can't give."}}, {"line": "Si 2p", "atom": "Si7", "which": "the Si whose bonds the defect changes most, or one of several such, which is on or near a site of its own, 2.4 Å from the nearest part of the defect", "neighbours_in_r²SCAN": "3 Si at 2.36 to 2.39 Å and 1 Pt at 2.38 Å", "against": "the line of Si in the perfect crystal", "note": "With the hole the lowest empty level lies only 0.18 eV in PBEsol above the highest filled one, at this k-point, and the far atoms feel only part of the charge that they do of a hole in the perfect crystal (70% in PBEsol). So some charge may have fallen towards that hole, or another final state may lie close by, and this shift is less sure.", "shift_eV": {"r²SCAN": 0.32, "HSE06": 0.42, "PBEsol": 0.26}, "agreement_between_methods": "The three methods agree on the sign. They span 0.16 eV, or 48% of their mean size.", "parts_in_r²SCAN_eV": {"initial_state": 0.47, "screening": -0.15}, "alignment_and_images_included_in_r²SCAN_eV": -0.03, "reference_sites_in_r²SCAN": [{"neighbours": "4 Si at 2.36 Å"}]}], "structure_in_r²SCAN": {"shape": "One C lies on a 4-fold site of Si, with 3 Si at 1.94 to 1.96 Å and 1 Pt at 2.17 Å. One Pt lies 0.46 Å from a 4-fold site of Si, with 1 C at 2.17 Å and 3 Si at 2.37 to 2.38 Å. Those two atoms are 2.17 Å apart.", "largest_force_eV_per_Å": 0.02, "triplet_above_the_closed_shell_at_this_structure_and_k_point_eV": 0.63, "nearest_and_most_shifted_atoms": {"columns": "atom, x, y and z (Å from the defect's middle), and initial-state shift (eV; C 1s, Pt 4f and Si 2p) from its own site in the perfect crystal, or for one of the defect's own atoms from its reference", "rows": ["C1 -0.610 0.634 -0.634 -0.65", "Pt2 0.610 -0.634 0.634 +0.19", "Si3 0.628 1.694 -1.693 +0.38", "Si4 -1.678 -0.624 -1.686 +0.43", "Si5 -1.678 1.686 0.625 +0.44", "Si6 -0.276 -2.185 2.186 +0.41", "Si7 2.161 0.293 2.178 +0.47", "Si8 2.162 -2.177 -0.293 +0.47", "Si9 -0.501 3.173 -3.173 -0.17", "Si10 -3.170 0.499 -3.167 -0.12", "Si11 -3.170 3.168 -0.499 -0.12", "Si12 2.147 0.477 -3.100 -0.01", "Si13 2.147 3.101 -0.476 -0.01", "Si14 -0.476 -2.147 -3.101 +0.01", "Si15 -0.476 3.102 2.147 +0.01", "Si16 -3.092 0.474 2.148 +0.01"]}, "references": {"C_Si(0)": "One C lies on a 4-fold site of Si, with 4 Si at 2.01 to 2.02 Å.", "Pt_Si(0)": "One Pt lies on a 4-fold site of Si, with 4 Si at 2.33 to 2.35 Å."}, "primitive_cell_Å": ["0.0000 2.7221 -2.7221", "-2.7221 -2.7221 0.0000", "0.0000 2.7221 2.7221"], "supercell_matrix": [[-3, -6, -3], [-3, 0, 3], [-3, 0, -3]], "nearest_image_Å": 16.3}, "run_times": ["r²SCAN relaxation in VASP, with core levels and a triplet's single point, 2 runs (216 atoms): 1,716 to 2,117 s each on 16 vCPUs (AMD EPYC).", "r²SCAN relaxation of the perfect cell in VASP, with core levels and Bader charges (216 atoms): 645 s on 16 vCPUs (AMD EPYC).", "r²SCAN relaxation in VASP, with core levels, a triplet's single point and Bader charges (216 atoms): 1,351 s on 16 vCPUs (AMD EPYC).", "r²SCAN single point in VASP, and its Bader charges in critic2 (216 atoms): 600 s on 16 vCPUs (AMD EPYC).", "r²SCAN single points without a core hole and with each, in VASP, from a semilocal warm-up, 4 runs (216 atoms): 894 to 1,907 s each on 16 vCPUs (AMD EPYC, Intel Xeon).", "HSE06 single point without a core hole, in VASP, from a semilocal warm-up, 3 runs (216 atoms): 1,360 to 1,636 s each on 16 vCPUs (AMD EPYC).", "HSE06 single point with a core hole, in VASP, from a semilocal warm-up, 4 runs (216 atoms): 1,426 to 2,699 s each on 16 vCPUs (AMD EPYC, Intel Xeon).", "PBEsol single points without a core hole and with each, in VASP, from a semilocal warm-up, 3 runs (216 atoms): 415 to 1,306 s each on 16 vCPUs (AMD EPYC).", "PBEsol single point without a core hole, in VASP, from a semilocal warm-up (216 atoms): 205 s on 16 vCPUs (AMD EPYC)."]}